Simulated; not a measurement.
{"material": "Ba₀.₅Pb₀.₅SnO₃/SrZrO₃ on Ba₀.₅Pb₀.₅SnO₃(001)", "family": "junctions of perovskite oxides", "design": {"substrate": "Ba0.5Pb0.5SnO3", "face": "001", "first": "Ba0.5Pb0.5SnO3", "second": "SrZrO3"}, "junction": "Ba₀.₅Pb₀.₅SnO₃/SrZrO₃ on Ba₀.₅Pb₀.₅SnO₃(001)", "structure": "perovskite", "substrate": "Ba₀.₅Pb₀.₅SnO₃", "face": "(001)", "method": {"program": "dft", "version": "0.2.0 for most permittivities and relaxations of superlattices", "settings": "PAW at 520 eV. Each layer is relaxed in r²SCAN as a strained bulk crystal. Its band edges are those of a dielectric-dependent hybrid, which is PBE0 with its share of exact exchange set once to the inverse of the layer's electronic permittivity in r²SCAN. r²SCAN adds the shifts from a finer k-mesh and from spin–orbit coupling. The potentials at the atoms of an r²SCAN superlattice line up the two layers, whose middles are held while the interfaces relax, and the barriers are the mean of its two interfaces'."}, "check_against_measurements": {"summary": "The barrier for holes was compared with five measured junctions (Schafranek et al., 2011; Treske et al., 2015; Baniecki et al., 2017; Kim et al., 2019; Hoffmann et al., 2026), which are too few for a verdict. Two of the five are photoemission values that their authors think 0.3 and 0.4 eV too small, and two more junctions were left out since laboratories disagree. Its mean error was 0.58 eV in a value, more than the measured values' mean size of 0.34 eV, and 0.43 eV in a change between two junctions, which beats predicting no change (0.73 eV) only through one of the five. Two barriers calculated as 1.1 eV were measured as 0.16 and 0.30 eV, and one calculated as −0.54 eV as 0.15 eV. HSE06, which hadn't been chosen beforehand, did better on the same five, with 0.37 eV in a value and 0.16 eV in a change. The barrier for electrons did worse than predicting no change, with a mean error of 1.2 eV on six junctions, whose values were derived from valence offsets and gaps, or from tunnelling fits that their authors call underestimates (Kim et al., 2017 and 2019; Cho et al., 2021). Alloys and the gaps are unchecked.", "properties": {"barrier for holes": {"bar": "missed, with too few cases, an error in a change of 0.43 eV, against a bar of 0.35 and 0.73 for predicting no change, and an error in a value of 0.58 eV, against a bar of 0.17", "least_change_taken_as_resolved": "0.75 eV"}}, "failed": {"barrier for electrons": "an error in a change of 0.83 eV, against a bar of 0.13 and 0.27 for predicting no change"}}, "warnings": "An alloy is one small ordered cell, the interfaces are undoped, and the atoms don't vibrate. Whether a layer could be grown, or would relax its strain, separate or take another structure, is untested. Each bulk layer keeps a centre of inversion, so a ferroelectric is calculated unpolarised. The superlattice's free planes can polarise. In five junctions with a titanate, barring their moves in the plane changed the r²SCAN line-up by up to 0.05 eV. Relaxed in the DFT code's r²SCAN, eleven alloys' lattice constants lay from 0.1% below to 0.8% above the interpolated ones, so an alloy's strains can be out by that much. Two B cations in equal amounts are in rock-salt order, whose gap may be far from a random alloy's. The layers share an AO plane at one interface and a BO₂ plane at the other, and the barriers are the mean of the two. Those planes leave no charge even where the cations' valences differ, so any electron gas is left out.", "definitions": "The barrier for electrons is the second layer's conduction edge less the first's, and that for holes is the first's valence edge less the second's. Of the four methods, the last is the result, and the only one that the check against measurements speaks of. The substrate only sets the lattice in the plane. Strain is positive under tension, against a lattice that in an alloy is interpolated linearly between calculated ones.", "barriers_from_the_first_layer_into_the_second_eV": {"r²SCAN": {"electrons": 2.213, "holes": 0.106}, "HSE06": {"electrons": 2.398, "holes": 0.209}, "dielectric-dependent hybrid": {"electrons": 2.525, "holes": 0.38}, "that hybrid with spin–orbit coupling": {"electrons": 2.53, "holes": 0.371}}, "calculated_alignment": "straddling (type I)", "layers": [{"material": "Ba₀.₅Pb₀.₅SnO₃", "is_an_ordered_model_of_an_alloy": true, "strains_along_the_cell_vectors_in_the_plane_percent": [0.0, 0.0], "principal_strains_in_the_plane_percent": [0.0, 0.0], "strain_along_the_growth_percent": 0.37, "mean_bonds_A": {"Sn–O": 2.064}, "mean_B_O_B_angles_degrees": {"in the plane": 169.9, "across the plane": 165.9}, "electronic_permittivity_r2scan": 4.87, "share_of_exact_exchange": 0.205, "orbitals_of_the_edges_r2scan": {"valence": {"O 2p": 0.836, "Pb 6s": 0.15, "Pb 6p": 0.006}, "conduction": {"O 2s": 0.172, "O 2p": 0.174, "Sn 5s": 0.612, "Ba 6s": 0.011, "Pb 6s": 0.027}}, "gap_eV": {"r²SCAN": 1.965, "HSE06": 2.696, "dielectric-dependent hybrid": 3.028, "that hybrid with spin–orbit coupling": 3.025}, "structure_before_relaxing_A": {"symbols": ["O", "O", "O", "O", "O", "O", "O", "O", "O", "O", "O", "O", "Sn", "Sn", "Sn", "Sn", "Ba", "Pb", "Ba", "Pb"], "cell": [[5.801, 0.0, 0.0], [0.0, 5.801, 0.0], [0.0, 0.0, 8.203]], "positions": [[1.305225, 1.595275, -0.205096], [4.205725, 1.305225, 0.205096], [1.595275, 4.495775, -0.205096], [4.495775, 4.205725, 0.205096], [0.29002, 0.0, 2.05075], [2.61048, 2.9005, 2.05075], [1.305225, 1.595275, 4.306596], [4.205725, 1.305225, 3.896404], [1.595275, 4.495775, 4.306596], [4.495775, 4.205725, 3.896404], [-0.29002, 0.0, 6.15225], [3.19052, 2.9005, 6.15225], [0.0, 0.0, 0.0], [2.9005, 2.9005, 0.0], [0.0, 0.0, 4.1015], [2.9005, 2.9005, 4.1015], [2.9005, 0.0, 2.05075], [0.0, 2.9005, 2.05075], [2.9005, 0.0, 6.15225], [0.0, 2.9005, 6.15225]]}, "structure_after_relaxing_A": {"symbols": ["O", "O", "O", "O", "O", "O", "O", "O", "O", "O", "O", "O", "Sn", "Sn", "Sn", "Sn", "Ba", "Pb", "Ba", "Pb"], "cell": [[5.801, 0.0, 0.0], [0.0, 5.801, 0.0], [0.0, 0.0, 8.233284]], "positions": [[1.346088, 1.554399, 8.070616], [4.250444, 1.349955, 0.000765], [1.550556, 4.451045, 8.232518], [4.454912, 4.246601, 0.162667], [0.1122, 0.228698, 2.058321], [2.671036, 2.789172, 2.058321], [1.346088, 1.554399, 4.279309], [4.250444, 1.349955, 4.115876], [1.550556, 4.451045, 4.117407], [4.454912, 4.246601, 3.953974], [5.6888, -0.228698, 6.174963], [3.129964, 3.011828, 6.174963], [-0.0, 0.0, -0.0], [2.9005, 2.9005, -0.0], [-0.0, 0.0, 4.116642], [2.9005, 2.9005, 4.116642], [2.932734, -0.032411, 2.058321], [0.134153, 2.765682, 2.058321], [2.868266, 0.032411, 6.174963], [-0.134153, 3.035318, 6.174963]]}}, {"material": "SrZrO₃", "is_an_ordered_model_of_an_alloy": false, "strains_along_the_cell_vectors_in_the_plane_percent": [-0.19, -0.19], "principal_strains_in_the_plane_percent": [-0.19, -0.19], "strain_along_the_growth_percent": 0.03, "mean_bonds_A": {"Zr–O": 2.099}, "mean_B_O_B_angles_degrees": {"in the plane": 155.9, "across the plane": 155.8}, "electronic_permittivity_r2scan": 4.25, "share_of_exact_exchange": 0.236, "orbitals_of_the_edges_r2scan": {"valence": {"O 2p": 0.979, "Sr 5s": 0.009}, "conduction": {"O 2p": 0.024, "Zr 4d": 0.975}}, "gap_eV": {"r²SCAN": 4.284, "HSE06": 5.303, "dielectric-dependent hybrid": 5.933, "that hybrid with spin–orbit coupling": 5.927}, "structure_before_relaxing_A": {"symbols": ["O", "O", "O", "O", "O", "O", "O", "O", "O", "O", "O", "O", "Zr", "Zr", "Zr", "Zr", "Sr", "Sr", "Sr", "Sr"], "cell": [[5.801, 0.0, 0.0], [0.0, 5.801, 0.0], [0.0, 0.0, 8.229349]], "positions": [[1.305225, 1.595275, -0.205719], [4.205725, 1.305225, 0.205719], [1.595275, 4.495775, -0.205719], [4.495775, 4.205725, 0.205719], [0.290071, 0.0, 2.057337], [2.610429, 2.9005, 2.057337], [1.305225, 1.595275, 4.320393], [4.205725, 1.305225, 3.908955], [1.595275, 4.495775, 4.320393], [4.495775, 4.205725, 3.908955], [-0.290071, 0.0, 6.172011], [3.190571, 2.9005, 6.172011], [0.0, 0.0, 0.0], [2.9005, 2.9005, 0.0], [0.0, 0.0, 4.114674], [2.9005, 2.9005, 4.114674], [2.9005, 0.0, 2.057337], [0.0, 2.9005, 2.057337], [2.9005, 0.0, 6.172011], [0.0, 2.9005, 6.172011]]}, "structure_after_relaxing_A": {"symbols": ["O", "O", "O", "O", "O", "O", "O", "O", "O", "O", "O", "O", "Zr", "Zr", "Zr", "Zr", "Sr", "Sr", "Sr", "Sr"], "cell": [[5.801, 0.0, 0.0], [0.0, 5.801, 0.0], [0.0, 0.0, 8.222227]], "positions": [[1.241155, 1.660288, 7.901134], [4.141655, 1.240212, 0.321092], [1.659345, 4.560788, 7.901134], [4.559845, 4.140712, 0.321092], [0.428928, 0.10374, 2.055557], [2.471572, 3.00424, 2.055557], [1.241155, 1.660288, 4.432206], [4.141655, 1.240212, 3.790021], [1.659345, 4.560788, 4.432206], [4.559845, 4.140712, 3.790021], [5.372072, -0.10374, 6.16667], [3.329428, 2.79676, 6.16667], [0.0, 0.0, -0.0], [2.9005, 2.9005, -0.0], [0.0, 0.0, 4.111113], [2.9005, 2.9005, 4.111113], [2.935611, -0.169253, 2.055557], [-0.035111, 2.731247, 2.055557], [2.865389, 0.169253, 6.16667], [0.035111, 3.069753, 6.16667]]}}], "superlattice": {"thicknesses_A": {"Ba₀.₅Pb₀.₅SnO₃": 22.6, "SrZrO₃": 26.7}, "atoms_held": [1, 3, 6, 8, 11, 14, 17, 20, 23, 26, 29, 31, 34, 36, 39, 42, 45, 48, 51, 53, 56, 59, 63, 66, 70, 73, 76, 79, 82, 85, 89, 92, 95, 98, 102, 105, 108, 111, 115, 118], "structure_before_relaxing_A": {"symbols": ["O", "O", "O", "O", "O", "O", "O", "O", "O", "O", "O", "O", "O", "O", "O", "O", "O", "O", "O", "O", "O", "O", "O", "O", "O", "O", "O", "O", "O", "O", "O", "O", "O", "Sn", "Sn", "Sn", "Sn", "Sn", "Sn", "Sn", "Sn", "Sn", "Sn", "Sn", "Ba", "Ba", "Ba", "Pb", "Pb", "Pb", "Ba", "Ba", "Pb", "Pb", "Pb", "O", "O", "O", "O", "O", "O", "O", "O", "O", "O", "O", "O", "O", "O", "O", "O", "O", "O", "O", "O", "O", "O", "O", "O", "O", "O", "O", "O", "O", "O", "O", "O", "O", "O", "O", "O", "O", "O", "O", "Zr", "Zr", "Zr", "Zr", "Zr", "Zr", "Zr", "Zr", "Zr", "Zr", "Zr", "Zr", "Zr", "Sr", "Sr", "Sr", "Sr", "Sr", "Sr", "Sr", "Sr", "Sr", "Sr", "Sr", "Sr", "Sr"], "cell": [[5.801, 0.0, 0.0], [0.0, 5.801, 0.0], [0.0, 0.0, 49.363769]], "positions": [[1.346088, 1.554399, 49.201101], [1.346088, 1.554399, 8.070616], [1.346088, 1.554399, 16.3039], [4.250444, 1.349955, 8.234049], [4.250444, 1.349955, 16.467333], [1.550556, 4.451045, 49.363003], [1.550556, 4.451045, 8.232518], [1.550556, 4.451045, 16.465802], [4.454912, 4.246601, 8.395951], [4.454912, 4.246601, 16.629235], [0.1122, 0.228698, 2.058321], [0.1122, 0.228698, 10.291605], [0.1122, 0.228698, 18.524889], [2.671036, 2.789172, 2.058321], [2.671036, 2.789172, 10.291605], [2.671036, 2.789172, 18.524889], [1.346088, 1.554399, 4.279309], [1.346088, 1.554399, 12.512593], [1.346088, 1.554399, 20.745877], [4.250444, 1.349955, 4.115876], [4.250444, 1.349955, 12.34916], [4.250444, 1.349955, 20.582444], [1.550556, 4.451045, 4.117407], [1.550556, 4.451045, 12.350691], [1.550556, 4.451045, 20.583975], [4.454912, 4.246601, 3.953974], [4.454912, 4.246601, 12.187258], [4.454912, 4.246601, 20.420542], [5.6888, 5.572302, 6.174963], [5.6888, 5.572302, 14.408247], [3.129964, 3.011828, 6.174963], [3.129964, 3.011828, 14.408247], [3.129964, 3.011828, 22.641531], [-0.0, -0.0, 0.0], [-0.0, -0.0, 8.233284], [-0.0, -0.0, 16.466568], [2.9005, 2.9005, 8.233284], [2.9005, 2.9005, 16.466568], [-0.0, -0.0, 4.116642], [-0.0, -0.0, 12.349926], [-0.0, -0.0, 20.58321], [2.9005, 2.9005, 4.116642], [2.9005, 2.9005, 12.349926], [2.9005, 2.9005, 20.58321], [2.932734, 5.768589, 2.058321], [2.932734, 5.768589, 10.291605], [2.932734, 5.768589, 18.524889], [0.134153, 2.765682, 2.058321], [0.134153, 2.765682, 10.291605], [0.134153, 2.765682, 18.524889], [2.868266, 0.032411, 6.174963], [2.868266, 0.032411, 14.408247], [5.666847, 3.035318, 6.174963], [5.666847, 3.035318, 14.408247], [5.666847, 3.035318, 22.641531], [1.241155, 1.660288, 24.375995], [1.241155, 1.660288, 32.598222], [1.241155, 1.660288, 40.820449], [4.141655, 1.240212, 25.01818], [4.141655, 1.240212, 33.240407], [4.141655, 1.240212, 41.462634], [4.141655, 1.240212, 0.321092], [1.659345, 4.560788, 24.375995], [1.659345, 4.560788, 32.598222], [1.659345, 4.560788, 40.820449], [4.559845, 4.140712, 25.01818], [4.559845, 4.140712, 33.240407], [4.559845, 4.140712, 41.462634], [4.559845, 4.140712, 0.321092], [0.428928, 0.10374, 26.752645], [0.428928, 0.10374, 34.974872], [0.428928, 0.10374, 43.197099], [2.471572, 3.00424, 26.752645], [2.471572, 3.00424, 34.974872], [2.471572, 3.00424, 43.197099], [1.241155, 1.660288, 29.129294], [1.241155, 1.660288, 37.351521], [1.241155, 1.660288, 45.573748], [4.141655, 1.240212, 28.487109], [4.141655, 1.240212, 36.709336], [4.141655, 1.240212, 44.931563], [1.659345, 4.560788, 29.129294], [1.659345, 4.560788, 37.351521], [1.659345, 4.560788, 45.573748], [4.559845, 4.140712, 28.487109], [4.559845, 4.140712, 36.709336], [4.559845, 4.140712, 44.931563], [5.372072, 5.69726, 22.641531], [5.372072, 5.69726, 30.863758], [5.372072, 5.69726, 39.085985], [5.372072, 5.69726, 47.308212], [3.329428, 2.79676, 30.863758], [3.329428, 2.79676, 39.085985], [3.329428, 2.79676, 47.308212], [-0.0, -0.0, 24.697088], [-0.0, -0.0, 32.919315], [-0.0, -0.0, 41.141542], [2.9005, 2.9005, 24.697088], [2.9005, 2.9005, 32.919315], [2.9005, 2.9005, 41.141542], [2.9005, 2.9005, 0.0], [-0.0, -0.0, 28.808201], [-0.0, -0.0, 37.030428], [-0.0, -0.0, 45.252655], [2.9005, 2.9005, 28.808201], [2.9005, 2.9005, 37.030428], [2.9005, 2.9005, 45.252655], [2.935611, 5.631747, 26.752645], [2.935611, 5.631747, 34.974872], [2.935611, 5.631747, 43.197099], [5.765889, 2.731247, 26.752645], [5.765889, 2.731247, 34.974872], [5.765889, 2.731247, 43.197099], [2.865389, 0.169253, 22.641531], [2.865389, 0.169253, 30.863758], [2.865389, 0.169253, 39.085985], [2.865389, 0.169253, 47.308212], [0.035111, 3.069753, 30.863758], [0.035111, 3.069753, 39.085985], [0.035111, 3.069753, 47.308212]]}, "structure_after_relaxing_A": {"symbols": ["O", "O", "O", "O", "O", "O", "O", "O", "O", "O", "O", "O", "O", "O", "O", "O", "O", "O", "O", "O", "O", "O", "O", "O", "O", "O", "O", "O", "O", "O", "O", "O", "O", "Sn", "Sn", "Sn", "Sn", "Sn", "Sn", "Sn", "Sn", "Sn", "Sn", "Sn", "Ba", "Ba", "Ba", "Pb", "Pb", "Pb", "Ba", "Ba", "Pb", "Pb", "Pb", "O", "O", "O", "O", "O", "O", "O", "O", "O", "O", "O", "O", "O", "O", "O", "O", "O", "O", "O", "O", "O", "O", "O", "O", "O", "O", "O", "O", "O", "O", "O", "O", "O", "O", "O", "O", "O", "O", "O", "Zr", "Zr", "Zr", "Zr", "Zr", "Zr", "Zr", "Zr", "Zr", "Zr", "Zr", "Zr", "Zr", "Sr", "Sr", "Sr", "Sr", "Sr", "Sr", "Sr", "Sr", "Sr", "Sr", "Sr", "Sr", "Sr"], "cell": [[5.801, 0.0, 0.0], [0.0, 5.801, 0.0], [0.0, 0.0, 49.363769]], "positions": [[1.331852, 1.55232, 49.07875], [1.346088, 1.554399, 8.070616], [1.367833, 1.521957, 16.274494], [4.250444, 1.349955, 8.234049], [4.283333, 1.383549, 16.533445], [1.580745, 4.499204, 49.127236], [1.550556, 4.451045, 8.232518], [1.528803, 4.428812, 16.407905], [4.454912, 4.246601, 8.395951], [4.431612, 4.259098, 16.642756], [0.19146, 0.203845, 2.059037], [0.1122, 0.228698, 10.291605], [0.191623, 0.188297, 18.526247], [2.639048, 2.829322, 2.084201], [2.671036, 2.789172, 10.291605], [2.603703, 2.831665, 18.532601], [1.331411, 1.556527, 4.319688], [1.346088, 1.554399, 12.512593], [1.360607, 1.549275, 20.835618], [4.258911, 1.354668, 4.050548], [4.250444, 1.349955, 12.34916], [4.264837, 1.360593, 20.427161], [1.55389, 4.456976, 4.176625], [1.550556, 4.451045, 12.350691], [1.618768, 4.513932, 20.779826], [4.463783, 4.233564, 3.937823], [4.454912, 4.246601, 12.187258], [4.465224, 4.250201, 20.314012], [5.662645, 5.581997, 6.177766], [5.6888, 5.572302, 14.408247], [3.145082, 2.996993, 6.174237], [3.129964, 3.011828, 14.408247], [3.192997, 2.85893, 22.610041], [-0.001797, -0.001059, -0.032049], [0.0, 0.0, 8.233284], [0.005303, -0.011808, 16.469063], [2.9005, 2.9005, 8.233284], [2.876961, 2.9, 16.472632], [0.006465, -0.008946, 4.116102], [0.0, 0.0, 12.349926], [-0.003526, -0.033929, 20.587089], [2.881993, 2.898509, 4.120924], [2.9005, 2.9005, 12.349926], [2.925987, 2.915324, 20.58367], [2.932423, 5.757394, 2.051675], [2.932734, 5.768589, 10.291605], [2.920139, 5.763653, 18.524873], [0.049151, 2.737671, 2.13934], [0.134153, 2.765682, 10.291605], [0.022779, 2.728773, 18.491233], [2.871792, 0.035107, 6.178281], [2.868266, 0.032411, 14.408247], [5.677376, 3.03529, 6.191422], [5.666847, 3.035318, 14.408247], [5.83239, 2.740718, 22.563928], [1.209196, 1.708323, 24.432207], [1.241155, 1.660288, 32.598222], [1.24034, 1.660211, 40.815515], [4.141884, 1.250628, 24.953823], [4.141655, 1.240212, 33.240407], [4.138593, 1.237084, 41.459473], [4.239973, 1.314235, 0.089987], [1.745844, 4.654845, 24.462367], [1.659345, 4.560788, 32.598222], [1.659841, 4.561705, 40.824798], [4.556944, 4.162672, 25.025494], [4.559845, 4.140712, 33.240407], [4.562031, 4.13816, 41.462607], [4.505439, 4.226107, 0.231258], [0.409661, 0.117503, 26.740663], [0.428928, 0.10374, 34.974872], [0.418311, 0.118031, 43.19766], [2.487241, 2.987285, 26.742085], [2.471572, 3.00424, 34.974872], [2.475897, 2.992777, 43.190703], [1.242012, 1.659081, 29.120756], [1.241155, 1.660288, 37.351521], [1.214282, 1.688673, 45.565332], [4.140705, 1.235603, 28.488965], [4.141655, 1.240212, 36.709336], [4.122985, 1.224351, 44.980559], [1.663568, 4.561881, 29.114367], [1.659345, 4.560788, 37.351521], [1.696027, 4.598016, 45.515413], [4.56811, 4.133227, 28.482672], [4.559845, 4.140712, 36.709336], [4.572801, 4.129036, 44.938037], [5.482034, 5.882798, 22.608375], [5.375004, 5.696166, 30.860106], [5.372072, 5.69726, 39.085985], [5.441445, 5.672269, 47.30652], [3.327281, 2.798094, 30.860443], [3.329428, 2.79676, 39.085985], [3.260016, 2.880154, 47.300762], [0.020057, -0.04912, 24.696079], [0.0, 0.0, 32.919315], [-0.001443, 0.000439, 41.140481], [2.899068, 2.904246, 24.692727], [2.9005, 2.9005, 32.919315], [2.901683, 2.899139, 41.137537], [2.928344, 2.907562, -0.02355], [-0.001889, -0.003061, 28.805373], [0.0, 0.0, 37.030428], [0.010311, -0.012035, 45.251821], [2.904816, 2.900589, 28.802868], [2.9005, 2.9005, 37.030428], [2.887464, 2.896837, 45.239988], [2.935438, 5.640492, 26.727547], [2.935611, 5.631747, 34.974872], [2.933849, 5.629047, 43.205254], [5.770914, 2.710805, 26.736121], [5.765889, 2.731247, 34.974872], [5.76712, 2.727344, 43.201016], [2.900913, 0.099233, 22.590426], [2.864629, 0.169038, 30.857193], [2.865389, 0.169253, 39.085985], [2.885948, 0.125955, 47.314079], [0.035996, 3.066432, 30.857847], [0.035111, 3.069753, 39.085985], [0.007777, 3.018093, 47.359338]]}}, "run_times": ["r²SCAN relaxation of a strained layer in the DFT code, 4 runs (20 atoms): 36 to 76 s each on 16 vCPUs (AMD EPYC, Intel Xeon).", "r²SCAN bands and permittivity of a strained layer in the DFT code, 2 runs (20 atoms): 114 to 166 s each on 16 vCPUs (Intel Xeon).", "r²SCAN, HSE06, dielectric-dependent hybrid and spin–orbit levels of a strained layer in the DFT code, 2 runs (20 atoms): 118 to 121 s each on 16 vCPUs (AMD EPYC).", "r²SCAN relaxation of the superlattice (120 atoms): 231 s on 16 vCPUs (AMD EPYC)."]}